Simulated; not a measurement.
{"formula": "LaGdHf2O7", "space_group": "Imma", "property": "vacancy", "of": {"defect": "La vacancy", "charge": 0}, "method": {"name": "r²SCAN supercell, relaxed in a fixed cell", "program": "dft", "known_error": "In 25 pure metals the vacancy's energy was 0.3 eV from the measured one on average and up to 1.1 eV off, and five vacancies other than O's in compounds with a gap were 0.2 to 1.1 eV too low; no alloy or metallic compound was checked, and of magnetic compounds only two oxides, whose O vacancies were 0.3 and 0.9 eV too high."}, "notes": ["It is in an antiferromagnetic supercell of 88 atoms that repeats every 10.7 Å.", "In the compound the chemical potential of La is at most its element's, and wherever it is lower, the vacancy costs less by as much.", "Only the neutral defect was calculated, though in a crystal with a gap a charged one may cost less.", "The values leave out spin–orbit coupling.", "The remaining notes are on the crystal's structure and ground state.", "The gap in r²SCAN is typically 20 to 30% too narrow, by our tests.", "With spin–orbit coupling a gap in r²SCAN is usually too narrow, so it needn't be nearer the real one than the gap without.", "r²SCAN can choose the wrong magnetic order, or give one to a crystal that really has none."], "caution": "Some of these results are doubtful; see the notes after them.", "structure": {"cell": {"a": 7.529, "b": 7.537, "c": 10.665}, "sites": [["La", "4c", 0.25, 0.25, 0.25], ["Gd", "4a", 0, 0, 0], ["Hf", "4b", 0, 0, 0.5], ["Hf", "4d", 0.25, 0.25, 0.75], ["O", "4e", 0, 0.25, 0.1163], ["O", "4e", 0, 0.25, 0.4178], ["O", "4e", 0, 0.25, 0.8326], ["O", "16j", 0.2095, 0.0435, 0.6236]], "relaxed_in": "r²SCAN", "starting_structure": "a guess, made by putting other elements into another crystal's structure, and relaxing or resizing it with learned potentials"}, "values": {"formation_energy_with_its_atom_put_in_its_element_eV": 12.73, "the_same_with_no_atom_moved_eV": 15.73, "element_as": "double hcp La (space group P6_3/mmc)", "change_of_net_moment_muB": 1.0}, "ground_state": {"method": "r²SCAN", "program": "dft", "energy_above_hull_meV_per_atom": 1, "magnetic_order": "antiferromagnetic"}, "notes_on_the_results": {"notes": ["Relaxing moves the nearest atoms: 8 O by between 0.97 Å inwards and 0.28 Å outwards. That counts only the distance from the site, and the whole move is up to 1.72 Å. The distances that shorten by 0.4 Å or more, to under 3.6 Å, are 1 Hf–O from 4.02 to 2.24 Å, 1 O–O from 2.75 to 1.34 Å, 1 La–O from 4.32 to 3.25 Å, 1 Hf–O from 4.02 to 2.89 Å, 1 Hf–O from 4.03 to 3.10 Å, 1 Hf–O from 4.58 to 3.28 Å and 8 more, which may include new bonds. Further out, 2 O move by 0.8 to 1.7 Å.", "The crystal's gap in r²SCAN is 4.27 eV, and the vacancy leaves 1.0 empty states in it, about 1.2 eV above the valence band.", "Many real oxides, nitrides and halides trap a hole on one or two anions beside a cation's vacancy, and a functional without exact exchange tends to spread it. So such a vacancy's empty levels may lie much deeper in the gap, and nothing here shows that it is a shallow acceptor.", "Relaxed again without the vacancy, the supercell stays 0.08 eV above the undistorted crystal, so the vacancy is set against the undistorted one, with only 0.05 eV taken off for that. A learned potential (PET-OMat) gave DFT its first guess. It finds the crystal itself ready to distort, which may be its own error, so it didn't look for other minima, and one may be lower. Seven further starting structures for DFT had a new bond between two of the vacancy's anions, or one anion moved into the empty site. One of the first kind gave the lowest form. Also relaxed: the same site from a starting structure with bonded anions, 0.12 eV higher (its largest move is O's 1.70 Å and its shortest new contact is O–O at 1.34 Å); the same site from a starting structure with bonded anions, 0.16 eV higher (its largest move is O's 1.69 Å and its shortest new contact is O–O at 1.33 Å); the same site from its first guess, 1.22 eV higher (its largest move is Gd's 0.30 Å); the same site from a starting structure with bonded anions, 1.29 eV higher; the same site from a starting structure with an anion in the empty site, 1.33 eV higher; the same site from a starting structure with an anion in the empty site, 1.60 eV higher."]}, "run_times": {"this_property": ["The learned potential PET-OMat, relaxations of a supercell with a vacancy (87 atoms, 1 defect position): 44 s on 16 vCPUs (Intel Xeon).", "r²SCAN relaxation in a fixed cell, 9 runs (4 k-points, spin-polarised): from 60 s (87 atoms, 7 steps) to 14 min (87 atoms, 24 steps) on 16 vCPUs, summing to 55 min.", "r²SCAN single point, 9 runs (spin-polarised): from 27 s (22 atoms, 64 k-points) to 5.4 min (87 atoms, 16 k-points) on 16 vCPUs, summing to 14 min.", "r²SCAN single point (22 atoms, 16 k-points, spin-polarised): 23 s on 4 vCPUs (Intel Xeon).", "Together these used 19 vCPU-hours.", "Its runs, timed or not, include those on the perfect crystal, but not any shared ones behind its element's energy."]}}